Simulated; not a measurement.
{"material": "amorphous SiO₂/largely crystalline HfO₂ with an oxide layer of 75% Lu and 25% Ho", "family": "dipole layers between amorphous silica and largely crystalline hafnia", "design": {"dopant": "Ho", "codopant": "Lu", "share": 75}, "added_cations_1e14_per_cm2": {"Ho": 1.81, "Lu": 5.44}, "method": "Learned potentials made this structure. NEP89 quenched the two films, and PET-MAD relaxed them, and then, with every mass set to 25 u, melted the middle of the stack at 5000 K, held it at 3200 K for 4.5 ps, cooled it to 1400 K in 9 ps and then to 100 K, and relaxed it. r²SCAN in our DFT code at 500 eV (PAW, Γ point, dipole correction) then relaxed it for up to 12 steps, towards 0.12 eV/Å. Atoms tagged 0 stayed where the potentials put them, and those tagged 2 moved as one body. The undoped stacks' and crystalline oxides' values were calculated beforehand in our DFT code, with the same PAW files. A threshold shift is the vacuum step of a blank, which is the same stack with a layer of HfO₂, less this stack's. The learned potential is poor for open 4f shells, so it melted Y in place of Ho, and only the DFT relaxation tells the two apart. There Ho is trivalent, with its 4f electrons held in the core, so their levels are left out of the gap.", "check_against_measurements": "This method missed its check: for six elements, differences between mean shifts were 0.32 V off, where 0.25 was allowed and predicting no change gives 0.44. That supports a large change's direction, and not its size. The other quantities are unchecked. No measured shift was compared for Ho. No measured shift was compared for Lu.", "limits": "There is no silicon channel, gate metal or fixed charge, and the layer was put at the interface by hand. The potentials have no explicit long-range electrostatics. PET-MAD's energies favour large dipoles more than r²SCAN's do, so it probably exaggerates differences between layers. The slab's free faces can set its gap. The melt's height is fixed by an assumed volume for each oxide, which the added thickness mostly repeats.", "note": "This is one small glass. Its step scatters from glass to glass by 0.6 to 1.2 V, depending on the layer, so only the mean of many is a prediction. A state's shares are as our DFT code divides it among the atoms, and another division would give other shares.", "caution": "Some of these results are doubtful; see the notes after them.", "zero_of_the_shifts": "The blank only adds HfO₂ to HfO₂, which should shift nothing, yet its vacuum step lies 0.26 ± 0.05 V from that of the stack with no layer, for an unknown cause. So the zero of these shifts is unsure by about that much, and those from the blank were mostly more negative than the measured ones. This layer's mean shift is negative from the blank and positive from the stack with no layer, so the calculation doesn't show which way it moves a threshold.", "threshold_shift_of_all_cells_V": {"mean": -0.136, "standard_error": 0.077, "cells": 128, "mean_from_the_stack_with_no_layer": 0.129}, "r2SCAN": {"vacuum_step_hafnia_less_silica_eV": -1.513, "slab_gap_eV": 3.866, "highest_filled_state_shares": {"O": 0.89, "Si": 0.03, "Hf": 0.0, "Ho": 0.0, "Lu": 0.08}, "lowest_empty_state_shares": {"O": 0.44, "Si": 0.0, "Hf": 0.41, "Ho": 0.14, "Lu": 0.0}, "threshold_shift_V": -0.113, "largest_force_left_eV_per_angstrom": 0.082, "dopants": {"Ho": {"effective_coordination_number": 4.57, "oxygen_bond_angstrom": 2.228, "share_of_its_oxygens_on_Si": 0.0, "share_of_its_oxygens_on_Hf": 1.0}, "Lu": {"effective_coordination_number": 5.18, "oxygen_bond_angstrom": 2.221, "share_of_its_oxygens_on_Si": 0.26, "share_of_its_oxygens_on_Hf": 0.78}}, "Si_O_Si_bridges": 44, "oxygens_on_one_Si": 8, "O_O_bonds": 0}, "structure_from_the_learned_potentials": {"cell_angstrom": [10.5, 10.5, 29.0], "elements": "O Si O O O O O O O O O O O Si Si Si O O Si Si O O O O Si Si O Si Si O Si O Si O O O O Si O Si Si O O O Si O O O O O Si O O O O O O O Si O Si O Si O O Si Si Si Si O O O O Hf O O O Hf O O O Hf O O Hf O O Hf Hf O O Hf O O O O Hf O O O O Hf Hf O Hf O Hf Hf O Hf O O O Hf O O Hf O O Hf O O O Hf Hf O Hf O O O O Hf Hf O O Hf O O O O O Hf O O Ho O O Lu O O O Lu O Ho Lu Lu O Lu O O O Lu O O", "tags": "10011000111011110011001000001110011011000111110101101001111000011100110012112122211122112221111112212122222121121222112122112111221221122111222111111111111111111111", "positions_angstrom": [[7.472, 9.35, 12.214], [8.002, 7.991, 5.974], [7.133, 3.147, 7.345], [7.932, 6.507, 9.335], [0.711, 4.996, 9.556], [8.863, 3.274, 5.437], [6.727, 7.056, 5.587], [1.797, 2.548, 8.424], [7.828, 5.536, 13.542], [7.142, 8.979, 17.85], [2.905, 7.44, 12.648], [3.029, 1.208, 6.51], [9.642, 0.125, 11.74], [6.03, 10.135, 11.988], [0.075, 4.375, 10.901], [3.497, 6.308, 13.613], [7.755, 9.486, 5.312], [6.931, 1.698, 5.088], [4.595, 4.753, 11.213], [2.352, 8.232, 11.346], [6.109, 5.636, 7.72], [7.339, 0.576, 7.448], [10.306, 2.851, 10.394], [2.779, 5.827, 8.326], [5.842, 5.8, 6.133], [6.678, 1.872, 8.215], [9.803, 2.257, 7.893], [6.895, 0.259, 5.89], [4.747, 9.077, 9.435], [2.504, 5.63, 14.675], [8.395, 4.439, 12.548], [10.271, 7.116, 8.105], [10.006, 3.238, 6.574], [1.486, 9.502, 11.746], [4.831, 3.156, 11.058], [5.298, 10.439, 5.892], [5.747, 5.544, 10.402], [6.315, 2.489, 11.211], [10.113, 4.796, 7.02], [2.876, 5.554, 6.726], [8.895, 7.682, 8.764], [6.978, 2.089, 9.781], [7.096, 3.631, 11.988], [5.658, 10.024, 10.408], [9.019, 9.142, 11.576], [1.066, 4.565, 12.126], [8.03, 8.326, 7.559], [3.172, 5.166, 10.673], [1.516, 6.285, 6.141], [5.093, 9.552, 13.164], [0.738, 0.425, 11.453], [4.183, 9.732, 8.058], [6.284, 1.215, 12.208], [0.881, 2.665, 5.925], [4.234, 6.1, 6.002], [9.129, 8.655, 10.045], [9.332, 0.27, 15.136], [3.57, 8.682, 10.418], [2.052, 5.836, 9.738], [3.01, 3.944, 6.532], [10.464, 6.344, 6.681], [6.355, 4.455, 5.318], [4.367, 0.51, 7.095], [9.16, 5.052, 11.271], [0.771, 0.636, 9.807], [6.34, 6.354, 9.139], [2.219, 2.569, 6.844], [7.271, 3.165, 5.732], [0.4, 2.064, 9.116], [5.622, 7.794, 9.059], [9.401, 7.14, 5.675], [5.075, 1.674, 7.998], [2.9, 1.742, 17.842], [9.189, 10.022, 23.484], [0.544, 2.762, 17.967], [0.411, 1.924, 20.27], [5.688, 8.558, 22.091], [9.367, 6.014, 19.809], [2.189, 0.781, 21.904], [2.189, 3.306, 22.092], [7.439, 0.815, 23.86], [5.313, 9.11, 15.117], [4.713, 4.488, 16.417], [9.802, 10.15, 18.508], [7.438, 7.44, 22.38], [3.937, 6.066, 23.852], [5.906, 6.627, 17.979], [4.641, 2.405, 16.056], [2.189, 10.023, 23.485], [3.94, 8.874, 23.912], [9.187, 0.776, 21.901], [5.53, 1.389, 19.694], [7.007, 7.76, 15.104], [0.023, 2.68, 15.38], [1.917, 6.882, 17.783], [4.101, 8.435, 16.724], [1.34, 1.668, 16.407], [3.939, 0.816, 23.855], [2.189, 8.556, 22.093], [7.469, 1.937, 20.123], [5.689, 6.032, 21.899], [2.208, 6.314, 19.695], [3.938, 2.191, 22.385], [9.188, 3.301, 22.096], [5.689, 4.775, 23.481], [7.436, 3.626, 23.91], [3.937, 7.442, 22.382], [7.704, 7.145, 16.954], [7.438, 8.874, 23.907], [8.387, 10.318, 17.056], [3.837, 2.248, 20.283], [0.44, 3.623, 23.91], [3.189, 4.7, 18.944], [5.69, 10.024, 23.484], [9.19, 8.553, 22.092], [0.436, 6.064, 23.86], [9.228, 2.537, 19.039], [1.992, 9.474, 18.983], [9.192, 6.025, 21.9], [2.069, 3.098, 19.345], [2.183, 6.03, 21.902], [3.939, 3.625, 23.91], [9.397, 6.869, 18.031], [8.515, 9.053, 14.36], [0.438, 7.436, 22.386], [5.586, 2.357, 17.944], [3.371, 10.082, 17.639], [1.313, 1.52, 12.439], [0.439, 8.872, 23.912], [7.438, 6.067, 23.852], [0.674, 4.799, 19.816], [2.188, 4.774, 23.483], [7.438, 2.188, 22.386], [0.423, 7.492, 20.232], [2.745, 2.501, 15.211], [0.439, 2.188, 22.384], [5.688, 3.308, 22.09], [9.26, 8.504, 16.162], [7.632, 7.2, 20.257], [8.407, 4.333, 19.102], [5.691, 0.782, 21.903], [9.189, 4.773, 23.484], [0.436, 0.813, 23.856], [4.517, 0.349, 16.005], [0.556, 10.116, 20.349], [6.264, 2.883, 14.976], [4.921, 10.128, 19.096], [6.178, 5.125, 14.673], [7.449, 5.199, 16.436], [8.41, 1.835, 17.331], [3.872, 7.347, 20.233], [5.798, 8.084, 19.502], [9.55, 8.272, 12.829], [6.242, 4.493, 18.09], [3.528, 6.275, 16.524], [0.507, 8.461, 17.579], [9.284, 3.308, 13.305], [8.475, 2.256, 14.975], [1.542, 7.214, 10.402], [4.518, 5.208, 12.82], [4.631, 6.965, 14.633], [1.155, 3.192, 13.628], [6.997, 10.245, 15.292], [1.596, 10.155, 16.497]]}, "structure_after_r2SCAN": {"cell_angstrom": [10.5, 10.5, 29.0], "elements": "O Si O O O O O O O O O O O Si Si Si O O Si Si O O O O Si Si O Si Si O Si O Si O O O O Si O Si Si O O O Si O O O O O Si O O O O O O O Si O Si O Si O O Si Si Si Si O O O O Hf O O O Hf O O O Hf O O Hf O O Hf Hf O O Hf O O O O Hf O O O O Hf Hf O Hf O Hf Hf O Hf O O O Hf O O Hf O O Hf O O O Hf Hf O Hf O O O O Hf Hf O O Hf O O O O O Hf O O Ho O O Lu O O O Lu O Ho Lu Lu O Lu O O O Lu O O", "tags": "10011000111011110011001000001110011011000111110101101001111000011100110012112122211122112221111112212122222121121222112122112111221221122111222111111111111111111111", "positions_angstrom": [[7.507, 9.337, 12.157], [8.002, 7.991, 5.974], [7.133, 3.147, 7.345], [7.914, 6.541, 9.378], [0.638, 4.96, 9.525], [8.863, 3.274, 5.437], [6.727, 7.056, 5.587], [1.797, 2.548, 8.424], [7.843, 5.446, 13.511], [7.139, 8.583, 17.763], [2.829, 7.287, 12.636], [3.029, 1.208, 6.51], [9.706, 0.108, 11.73], [6.02, 10.038, 11.944], [-0.007, 4.31, 10.855], [3.422, 6.079, 13.514], [7.755, 9.486, 5.312], [6.931, 1.698, 5.088], [4.533, 4.644, 11.09], [2.339, 8.152, 11.339], [6.109, 5.636, 7.72], [7.339, 0.576, 7.448], [10.316, 2.769, 10.385], [2.779, 5.827, 8.326], [5.842, 5.8, 6.133], [6.678, 1.872, 8.215], [9.803, 2.257, 7.893], [6.895, 0.259, 5.89], [4.72, 9.028, 9.416], [2.463, 5.269, 14.524], [8.347, 4.316, 12.516], [10.271, 7.116, 8.105], [10.006, 3.238, 6.574], [1.538, 9.466, 11.75], [4.784, 3.054, 10.914], [5.298, 10.439, 5.892], [5.692, 5.49, 10.35], [6.254, 2.41, 11.198], [10.113, 4.796, 7.02], [2.876, 5.554, 6.726], [8.895, 7.682, 8.764], [6.995, 2.072, 9.789], [6.936, 3.559, 12.098], [5.651, 9.965, 10.367], [9.059, 9.148, 11.524], [0.929, 4.57, 12.108], [8.03, 8.326, 7.559], [3.081, 5.047, 10.628], [1.516, 6.285, 6.141], [5.11, 9.336, 13.068], [0.802, 0.401, 11.431], [4.183, 9.732, 8.058], [6.193, 1.128, 12.181], [0.881, 2.665, 5.925], [4.234, 6.1, 6.002], [9.157, 8.711, 9.983], [9.274, -0.045, 15.041], [3.58, 8.561, 10.418], [1.988, 5.786, 9.707], [3.01, 3.944, 6.532], [10.464, 6.344, 6.681], [6.355, 4.455, 5.318], [4.367, 0.51, 7.095], [9.01, 4.866, 11.16], [0.822, 0.59, 9.778], [6.331, 6.344, 9.135], [2.219, 2.569, 6.844], [7.271, 3.165, 5.732], [0.412, 2.015, 9.098], [5.594, 7.761, 9.008], [9.401, 7.14, 5.675], [5.075, 1.674, 7.998], [2.866, 1.339, 17.679], [9.186, 9.495, 23.321], [0.515, 2.296, 17.823], [0.407, 1.427, 20.122], [5.685, 8.031, 21.928], [9.334, 5.594, 19.63], [2.186, 0.254, 21.741], [2.186, 2.78, 21.929], [7.436, 0.288, 23.697], [5.25, 8.803, 15.019], [4.717, 4.133, 16.27], [9.769, 9.71, 18.392], [7.435, 6.913, 22.217], [3.934, 5.539, 23.689], [5.866, 6.212, 17.806], [4.612, 2.058, 15.939], [2.186, 9.496, 23.322], [3.937, 8.347, 23.749], [9.184, 0.249, 21.738], [5.538, 0.974, 19.54], [6.928, 7.457, 15.002], [0.012, 2.394, 15.263], [1.893, 6.472, 17.645], [4.101, 8.081, 16.66], [1.311, 1.29, 16.218], [3.936, 0.289, 23.692], [2.186, 8.029, 21.93], [7.489, 1.466, 19.987], [5.686, 5.505, 21.736], [2.174, 5.823, 19.536], [3.935, 1.664, 22.222], [9.185, 2.774, 21.933], [5.686, 4.248, 23.318], [7.432, 3.099, 23.748], [3.934, 6.915, 22.219], [7.669, 6.783, 16.793], [7.434, 8.347, 23.744], [8.354, 9.963, 16.953], [3.829, 1.78, 20.129], [0.437, 3.096, 23.748], [3.133, 4.23, 18.763], [5.686, 9.498, 23.321], [9.187, 8.026, 21.93], [0.433, 5.537, 23.698], [9.236, 2.148, 18.935], [1.94, 9.058, 18.84], [9.189, 5.498, 21.737], [2.051, 2.617, 19.196], [2.18, 5.503, 21.739], [3.936, 3.098, 23.747], [9.372, 6.457, 17.852], [8.447, 8.734, 14.258], [0.435, 6.909, 22.223], [5.558, 1.985, 17.817], [3.314, 9.713, 17.531], [1.384, 1.521, 12.386], [0.436, 8.346, 23.749], [7.435, 5.54, 23.689], [0.615, 4.316, 19.65], [2.185, 4.247, 23.321], [7.434, 1.661, 22.223], [0.408, 7.018, 20.078], [2.727, 2.22, 15.124], [0.436, 1.661, 22.222], [5.685, 2.781, 21.927], [9.215, 8.152, 16.024], [7.607, 6.735, 20.09], [8.354, 3.922, 18.959], [5.688, 0.255, 21.74], [9.186, 4.246, 23.321], [0.433, 0.286, 23.693], [4.427, 0.004, 15.864], [0.483, 9.629, 20.201], [6.244, 2.541, 14.876], [4.9, 9.733, 18.942], [6.135, 4.761, 14.47], [7.443, 4.832, 16.251], [8.379, 1.48, 17.237], [3.852, 6.852, 20.067], [5.762, 7.667, 19.342], [9.562, 8.165, 12.697], [6.297, 4.096, 17.888], [3.555, 5.918, 16.449], [0.475, 8.052, 17.41], [9.23, 3.172, 13.25], [8.475, 1.969, 14.88], [1.502, 7.17, 10.38], [4.468, 5.028, 12.707], [4.554, 6.683, 14.553], [1.162, 3.196, 13.63], [6.946, 9.901, 15.264], [1.553, 9.77, 16.347]]}, "notes_on_the_results": {"known_limit": "Where our DFT code holds a lanthanide's 4f shell in the core, it uses pslibrary's PAW files with an added f projector. That projector was set by agreement with VASP, so a repeat in VASP isn't wholly independent. "}, "run_times": ["melt and quench of 2 cells with the learned potential PET-MAD, 64 runs (164 atoms): 2,231 to 6,120 s each on 4 vCPUs (AMD EPYC, Intel Xeon).", "r²SCAN relaxation in our DFT code, 128 runs (164 atoms): 119 to 1,340 s each on 16 vCPUs (AMD EPYC, Intel Xeon).", "HSE06 single point in our DFT code, 4 runs (164 atoms): 562 to 1,025 s each on 16 vCPUs (AMD EPYC, Intel Xeon)."]}